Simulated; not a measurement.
{"formula": "Y3BS6", "space_group": "Cmc2_1", "property": "relaxed structure and formation energy", "method": {"name": "r²SCAN", "program": "dft", "known_error": "On compounds other than oxides and halides in our tests, it missed measured formation enthalpies by 0.06 eV per atom and volumes by 1.6% on average. Its competing phases and elements may have used any of our builds. Put on one zero, their energies agreed within 0.13 meV per atom in nine of ten, but about one magnetic run in fifty ended in another state."}, "notes": ["A learned potential took the relaxation's first steps, and DFT finished it. No distortion of lower symmetry was looked for, except any that an order of spins or orbitals brings, so the crystal may be unstable against one.", "The hull is built from a list of measured and predicted phases of these elements, in the same method. Most of those were relaxed by a learned potential and then loosely by DFT, which in a few left the potential's cell as it was.", "In our tests the cohesive energies of 22 transition metals missed by 0.4 eV per atom on average, and a compound carries its elements' errors in proportion.", "A label such as Y1 counts that element's sites, in the structure's order.", "Our list of phases has no other structure of this formula, so none was compared.", "The gap in r²SCAN is typically 20 to 30% too narrow, by our tests."], "structure": {"cell": {"a": 10.594, "b": 13.019, "c": 6.249}, "sites": [["Y", "4a", 0, 0.101, 0], ["Y", "8b", 0.1829, 0.3983, 0.0941], ["B", "4a", 0, 0.3039, 0.6433], ["S", "4a", 0, 0.292, 0.3317], ["S", "4a", 0, 0.4454, 0.7577], ["S", "8b", 0.1484, 0.2426, 0.7783], ["S", "8b", 0.1623, 0.0304, 0.2979]], "relaxed_in": "r²SCAN", "before_relaxation": {"source": "a calculated one from the Alexandria database", "space_group": "Cmc2_1", "cell": {"a": 10.624, "b": 13.068, "c": 6.268}, "sites": [["Y", "4a", 0, 0.1013, 0], ["Y", "8b", 0.1827, 0.3982, 0.0952], ["B", "4a", 0, 0.3043, 0.6436], ["S", "4a", 0, 0.2923, 0.3331], ["S", "4a", 0, 0.4453, 0.7584], ["S", "8b", 0.1481, 0.2434, 0.7786], ["S", "8b", 0.1621, 0.0295, 0.2986]]}}, "values": {"formation_energy_eV_per_atom": -1.882, "energy_above_hull_meV_per_atom": 49, "cohesive_energy_eV_per_atom": 5.51, "band_gap_eV": 2.27, "gap_is_direct": false, "least_direct_gap_eV": 2.3, "density_g_per_cm3": 3.62, "volume_Å3_per_atom": 21.55, "magnetic_order": "none", "dimensions_of_bonding": 3, "is_polar": true, "nearest_neighbours_Å": {"B–S": 1.95, "Y–S": 2.64}, "neighbours": {"Y1": "7 S (6 at 2.70 to 2.79 and 1 at 3.24 Å)", "Y2": "7 S at 2.64 to 2.99 Å", "B": "4 S (3 at 1.95 and 1 at 1.98 Å)", "S1": "1 B at 1.95 Å and 3 Y (2 at 2.81 and 1 at 3.24 Å)", "S2": "1 B at 1.98 Å and 4 Y (2 at 2.92 and 2 at 2.99 Å)", "S3": "1 B at 1.95 Å and 3 Y (1 at 2.79, 1 at 2.81 and 1 at 2.85 Å)", "S4": "4 Y (1 at 2.64, 2 at 2.70 and 1 at 2.73 Å)"}, "shortest_distances_of_other_pairs_Å": {"Y–B": 3.46, "Y–Y": 3.88}, "lowest_mixture_of_other_formulas": [{"formula": "Y2S3", "space_group": "Ia-3", "share_of_atoms": 0.75, "formation_energy_eV_per_atom": -2.408, "structure_is_by_analogy": true}, {"formula": "B2S3", "space_group": "Cm", "share_of_atoms": 0.25, "formation_energy_eV_per_atom": -0.5, "structure_is_from": "our own calculations"}], "energy_above_that_mixture_meV_per_atom": 49}, "notes_on_the_results": {"notes": ["Through its 7 S, Y1 shares edges with 8 Y and 1 B, and corners with 2 Y and 1 B. Through its 7 S, Y2 shares a face with 1 Y, edges with 5 Y and 1 B, and corners with 5 Y and 3 B. Through its 4 S, B shares edges with 3 Y, and corners with 7 Y.", "The formation energy is relative to hcp Y (ferromagnetic in r²SCAN, unlike the real metal; the moments lower that metal by about 40 meV per Y atom), α-rhombohedral B and orthorhombic S₈.", "The Y₂S₃ in the mixture lies 9 meV per atom below a measured form, which is in space group P2_1/m (COD 4030479).", "No moments survive from a start with parallel spins.", "The band gap is indirect, from the zone-boundary point k = (0, 1, 0) to a point near k = (0, 1, 0.17). At their nearest, the two edges' k-points lie 0.17 Å⁻¹ apart. The least direct gap lies at the zone-boundary point k = (0, 1, 0). Here k is in the reciprocal axes of the conventional cell."]}, "run_times": {"relaxation_and_ground_state": ["The learned potential PET-MAD, first guess at the structure, which DFT may not use (20 atoms): 17 s on 4 vCPUs (AMD EPYC).", "r²SCAN single point, 2 runs (20 atoms): 24 s (24 k-points, spin-polarised) and 33 s (90 k-points) on 4 vCPUs (AMD EPYC).", "r²SCAN relaxation (20 atoms, 24 k-points, 7 steps): 15 s on 16 vCPUs (AMD EPYC).", "r²SCAN single point with band energies (20 atoms, 24 k-points, bands at 50 k-points): 20 s on 16 vCPUs (AMD EPYC).", "r²SCAN single point with band energies (20 atoms, 24 k-points, bands at 11 k-points): 25 s on 4 vCPUs (AMD EPYC).", "Together these used 16 vCPU-minutes."]}}